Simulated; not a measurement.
{"formula": "Zn2GaPN4", "space_group": "I-4", "property": "effective masses", "method": {"name": "r²SCAN without spin–orbit coupling or phonons, as the bare bands' conductivity masses, averaged over each edge's carriers at 300 K", "program": "The DFT code and BoltzTraP2 26.3.1", "known_error": "In our tests against HSE06 with spin–orbit coupling, r²SCAN's mean masses were 8% off for the electrons of 12 semiconductors and 13% off for the holes of nine, which were mostly too light."}, "notes": ["A carrier's mass is the harmonic mean over directions.", "The distance to the next band is the least at one k-point, among the states within 0.1 eV of the edge.", "Coordinates of k are in the reciprocal axes of the conventional cell.", "The remaining notes are on the crystal's structure and ground state.", "The gap in r²SCAN is typically 20 to 30% too narrow, by our tests."], "caution": "The crystal's structure or ground state is in some doubt; see the notes after the results.", "structure": {"cell": {"a": 4.471, "c": 8.479}, "sites": [["Zn", "2a", 0, 0, 0], ["Zn", "2c", 0, 0.5, 0.25], ["Ga", "2b", 0, 0, 0.5], ["P", "2d", 0, 0.5, 0.75], ["N", "8g", 0.2047, 0.2784, 0.6363]], "relaxed_in": "r²SCAN", "starting_structure": "a calculated one from the Alexandria database"}, "values": {"electron_mass_mₑ": 0.31, "electron_masses_by_direction_mₑ": {"in the ab plane": 0.3, "along c": 0.33}, "electron_density_of_states_mass_mₑ": 0.3, "effective_density_of_conduction_states_at_300_K_per_cm3": 4.1e+18, "conduction_bottom_at": "Γ", "distance_to_the_next_conduction_band_eV": 0.95, "hole_mass_mₑ": 1.1, "hole_masses_by_direction_mₑ": {"in the ab plane": 1.0, "along c": 1.4}, "hole_density_of_states_mass_mₑ": 2.9, "effective_density_of_valence_states_at_300_K_per_cm3": 1.2e+20, "valence_top_at": "near k = (0.57, 0.01, 0)", "distance_to_the_next_valence_band_eV": 0.95}, "ground_state": {"method": "r²SCAN", "program": "dft", "energy_above_hull_meV_per_atom": 12, "magnetic_order": "none"}, "notes_on_the_results": {"notes": ["The remaining notes are on the crystal's structure and ground state.", "The crystal lies 12 meV per atom above another structure of this formula, one from our own calculations in space group Pc."]}, "run_times": {"this_property": ["r²SCAN single point with band energies, 6 runs (8 atoms, 5×5×5 k-mesh): from 2 s (bands at 1 k-point) to 38 s (bands at 295 k-points) on 4 vCPUs, summing to 1.8 min.", "BoltzTraP2, band interpolation and Boltzmann transport (8 atoms, 3 bands, 600 irreducible k-points): 10 s on 4 vCPUs (AMD EPYC).", "Together these used 7.7 vCPU-minutes."]}}